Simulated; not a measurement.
{"formula": "C4H5BrN2S", "space_group": "Pca2_1", "property": "spin–orbit splittings at the band edges", "method": {"name": "r²SCAN with spin–orbit coupling", "program": "dft", "known_error": "In our tests on 11 semiconductors with no atom heavier than tellurium, r²SCAN's split-off energies were typically 5% under the measured ones (in Carrier and Wei, arXiv:cond-mat/0403409), while its gaps are usually too narrow, and its spin splittings have had only one test against measurement (Sakano et al., arXiv:1205.3005)."}, "notes": ["The bands, and so the gap, were made self-consistent with spin–orbit coupling, with no atom moved.", "Coordinates of k are in the reciprocal axes of the conventional cell.", "The remaining notes are on the crystal's structure and ground state.", "In a crystal of molecules, the gap in r²SCAN+rVV10 was typically 35 to 45% narrower than by G₀W₀ in our tests."], "structure": {"cell": {"a": 13.971, "b": 4.582, "c": 10.317}, "sites": [["C", "4a", 0.0767, 0.0852, 0], ["C", "4a", 0.081, 0.8771, 0.9033], ["C", "4a", 0.1711, 0.7977, 0.8625], ["C", "4a", 0.2475, 0.1107, 0.0174], ["H", "4a", 0.0101, 0.1691, 0.039], ["H", "4a", 0.0172, 0.7838, 0.8612], ["H", "4a", 0.1486, 0.3505, 0.1241], ["H", "4a", 0.1844, 0.6415, 0.7852], ["H", "4a", 0.1845, 0.8421, 0.3838], ["N", "4a", 0.1567, 0.1985, 0.0495], ["N", "4a", 0.2492, 0.9103, 0.9188], ["S", "4a", 0.1548, 0.232, 0.5906], ["Br", "4a", 0.0783, 0.6493, 0.255]], "relaxed_in": "r²SCAN+rVV10", "starting_structure": "a measured one from the Crystallography Open Database"}, "values": {"r²SCAN_gap_without_the_coupling_eV": 2.35, "r²SCAN_gap_with_the_coupling_eV": 2.29, "valence_top_at": "near k = (0.33, 0, 0)", "conduction_bottom_at": "near k = (0, 0.33, 0)", "valence_spin_splitting_meV": 15, "valence_spin_splitting_coefficient_α_eV_Å": 0.12, "conduction_spin_splitting_meV": 1}, "ground_state": {"method": "r²SCAN+rVV10", "program": "dft", "energy_above_hull_meV_per_atom": 215, "magnetic_order": "none"}, "notes_on_the_results": {"notes": ["Without the coupling, neither edge is a threefold level that lies clear of the other bands, so no split-off energy is given.", "Spins at the valence edge: the band's two branches lie 15 meV apart. The edge lies 0.075 Å⁻¹ from the zone-boundary point k = (0.5, 0, 0), where time reversal makes them meet, and 1.7 meV higher than the band there. Near that point they part by 2αk, with a linear coefficient α of 0.12 eV Å across [0 1 0] and next to nothing along it. The spins keep mostly to one axis, along [0 1 0]. Their component along it makes up 100% of their squared length, with each direction of k weighted by its splitting squared. But the spin–orbit field that splits the branches keeps less to one axis than the spins do, since they follow it more fully along some axes than along others. The field's share, which is the largest α² over the sum of α² along α's three principal axes, is 54%, and counts as the overall share. Rashba's pattern makes up 50% of the spins' squared length, with the same weights.", "Spins at the conduction edge: the band's two branches lie within 1 meV of each other. The edge is a valley away from the k-points at which time reversal makes them meet, so it has no linear coefficient."]}, "run_times": {"this_property": ["r²SCAN single point (52 atoms, 16 k-points): 19 s on 4 vCPUs (Intel Xeon).", "r²SCAN single point (52 atoms, 60 k-points): 30 s on 16 vCPUs (Intel Xeon).", "r²SCAN single point with band energies, 3 runs (52 atoms, 16 k-points): from 8 s (bands at 11 k-points) to 22 s (bands at 46 k-points) on 16 vCPUs (AMD EPYC), summing to 39 s.", "r²SCAN+SOC single point with band energies (52 atoms, 16 k-points, with a search for the band edges over many further k-points): 95 s on 16 vCPUs (AMD EPYC).", "Together these used 45 vCPU-minutes."]}}